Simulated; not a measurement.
{"series": "Mo on Ga's site in different crystals", "what_changes": "the host, in order of its band gap", "about": "These values are gathered from the members' own records, and the series may have further members that aren't given here. A pair of members is compared in the methods that have both. The methods disagree on it if two put it in opposite orders, each by more than any stated margin, and it's otherwise too close to tell if one is within that margin. Signs are counted likewise. A percentage is null where the mean size is within the margin. Agreement between methods doesn't show that they're right.", "quantities": [{"quantity": "the donor level, at which it stops being positive, in eV below the conduction-band bottom", "methods_and_checks": ["Each member is one guest atom in a supercell at one k-point, corrected for the cell's size, and usually by a larger cell in r²SCAN, which in narrow gaps has four. With VASP its structures were searched for in PBEsol and relaxed in r²SCAN, with rVV10 where that is named. The hybrids HSE06 and DD-RSH-CAM, in our DFT code, start mainly from those and from each other's, and r²SCAN's levels are set against HSE06's band edges, so the three aren't independent. Spin–orbit coupling is left out. Where an element has several sites, members may be on different ones. A value that isn't settled is left out, and the members' own records have further doubts. On 104 measured levels r²SCAN was 14% of the gap off on average, which passed our mark. It missed on 3d metals on a site and in Ge. On 105 measured levels HSE06 was 13% of the gap off on average, which passed our mark. It missed on 3d metals on a site, on interstitials and in Ge. On 98 measured levels DD-RSH-CAM was 16% of the gap off on average, which passed our mark. It missed on 3d metals on a site, on interstitials, in Ge, on single acceptors, on interstitial hydrogen and on 3d metals. The tests of the method as it's run here weren't blind: the calculation, and our rules for which values count, were refined after results on those cases had been seen, though nothing was fitted to them. In earlier blind tests against measurement, all three passed our mark on hydrogen and missed it on single donors, and r²SCAN passed it on 3d metals and missed it on single acceptors. A level in the gap is never negative, so the tally of signs says nothing here."], "members": [{"member": "GaSb (F-43m)", "r²SCAN+rVV10": 0.44, "HSE06": 0.58, "DD-RSH-CAM": 0.73}, {"member": "GaAlSb2 (P-4m2)", "r²SCAN+rVV10": 0.45, "HSE06": 0.62, "DD-RSH-CAM": 0.72}, {"member": "GaAs (F-43m)", "r²SCAN": 0.4, "HSE06": 0.49, "DD-RSH-CAM": 0.69}, {"member": "Ga7AlAs8 (F-43m)", "r²SCAN": 0.47, "HSE06": 0.53, "DD-RSH-CAM": 0.74}, {"member": "Ga3AlAs4 (P-43m)", "r²SCAN": 0.76, "HSE06": 0.82, "DD-RSH-CAM": 0.95}, {"member": "GaAlAs2 (P-4m2)", "r²SCAN": 0.78, "HSE06": 0.85, "DD-RSH-CAM": 1.02}, {"member": "GaP (F-43m)", "r²SCAN": 1.31, "HSE06": 1.37, "DD-RSH-CAM": 1.29}, {"member": "Ga3AlP4 (P-43m)", "r²SCAN": 1.2, "HSE06": 1.26, "DD-RSH-CAM": 1.2}, {"member": "GaAl3P4 (P-43m)", "r²SCAN": 0.84, "HSE06": 0.99, "DD-RSH-CAM": 1.08}, {"member": "Ga2O3 (C2/m)", "note": "It isn't settled in r²SCAN and HSE06.", "DD-RSH-CAM": 0.37}, {"member": "GaAl7N8 (Cm)", "r²SCAN": 1.32, "HSE06": 1.49, "DD-RSH-CAM": 1.74}], "agreement": {"margin": 0.05, "all methods": {"on_each_member's_sign": {"agree": 10, "disagree": 0}, "on_each_pair's_order": {"agree": 37, "disagree": 0, "too_close_to_tell": 8}}, "HSE06 against DD-RSH-CAM": {"on_each_member's_sign": {"agree": 10, "disagree": 0}, "on_each_pair's_order": {"agree": 38, "disagree": 0, "too_close_to_tell": 7}, "mean_difference": -0.116, "mean_absolute_difference_as_percent_of_the_mean_size": 14.2, "mean_absolute_difference_in_changes_between_members_as_percent_of_their_mean_size": 33.4}, "r²SCAN against DD-RSH-CAM": {"on_each_member's_sign": {"agree": 8, "disagree": 0}, "on_each_pair's_order": {"agree": 25, "disagree": 0, "too_close_to_tell": 3}, "mean_difference": -0.204, "mean_absolute_difference_as_percent_of_the_mean_size": 19.2, "mean_absolute_difference_in_changes_between_members_as_percent_of_their_mean_size": 43.7}, "r²SCAN+rVV10 against DD-RSH-CAM": {"on_each_member's_sign": {"agree": 2, "disagree": 0}, "on_each_pair's_order": {"agree": 0, "disagree": 0, "too_close_to_tell": 1}, "mean_difference": -0.28, "mean_absolute_difference_as_percent_of_the_mean_size": 38.6, "mean_absolute_difference_in_changes_between_members_as_percent_of_their_mean_size": null}}}, {"quantity": "the acceptor level, at which it turns negative, in eV above the valence-band top", "methods_and_checks": ["Each member is one guest atom in a supercell at one k-point, corrected for the cell's size, and usually by a larger cell in r²SCAN, which in narrow gaps has four. With VASP its structures were searched for in PBEsol and relaxed in r²SCAN, with rVV10 where that is named. The hybrids HSE06 and DD-RSH-CAM, in our DFT code, start mainly from those and from each other's, and r²SCAN's levels are set against HSE06's band edges, so the three aren't independent. Spin–orbit coupling is left out. Where an element has several sites, members may be on different ones. A value that isn't settled is left out, and the members' own records have further doubts. On 104 measured levels r²SCAN was 14% of the gap off on average, which passed our mark. It missed on 3d metals on a site and in Ge. On 105 measured levels HSE06 was 13% of the gap off on average, which passed our mark. It missed on 3d metals on a site, on interstitials and in Ge. On 98 measured levels DD-RSH-CAM was 16% of the gap off on average, which passed our mark. It missed on 3d metals on a site, on interstitials, in Ge, on single acceptors, on interstitial hydrogen and on 3d metals. The tests of the method as it's run here weren't blind: the calculation, and our rules for which values count, were refined after results on those cases had been seen, though nothing was fitted to them. In earlier blind tests against measurement, all three passed our mark on hydrogen and missed it on single donors, and r²SCAN passed it on 3d metals and missed it on single acceptors. A level in the gap is never negative, so the tally of signs says nothing here."], "members": [{"member": "GaSb (F-43m)", "r²SCAN+rVV10": 0.71, "HSE06": 0.76, "DD-RSH-CAM": 0.74}, {"member": "GaAlSb2 (P-4m2)", "r²SCAN+rVV10": 1.02, "HSE06": 0.89, "DD-RSH-CAM": 0.88}, {"member": "GaAs (F-43m)", "r²SCAN": 1.05, "HSE06": 1.14, "DD-RSH-CAM": 1.26}, {"member": "Ga7AlAs8 (F-43m)", "r²SCAN": 1.11, "HSE06": 1.19, "DD-RSH-CAM": 1.34}, {"member": "Ga3AlAs4 (P-43m)", "r²SCAN": 1.44, "HSE06": 1.47, "DD-RSH-CAM": 1.46}, {"member": "GaAlAs2 (P-4m2)", "r²SCAN": 1.64, "HSE06": 1.51, "DD-RSH-CAM": 1.54}, {"member": "GaP (F-43m)", "r²SCAN": 1.39, "HSE06": 1.44, "DD-RSH-CAM": 1.53}, {"member": "Ga3AlP4 (P-43m)", "r²SCAN": 1.69, "HSE06": 1.72, "DD-RSH-CAM": 1.81}, {"member": "GaAl3P4 (P-43m)", "r²SCAN": 2.09, "HSE06": 1.97, "DD-RSH-CAM": 2.05}, {"member": "GaN (P6_3mc)", "note": "None is counted, though there may be one, in each method."}, {"member": "Ga2O3 (C2/m)", "note": "None was found in DD-RSH-CAM. None is counted, though there may be one, in r²SCAN and HSE06."}, {"member": "GaAl7N8 (Cm)", "r²SCAN": 4.31, "HSE06": 4.19, "DD-RSH-CAM": 4.74}], "agreement": {"margin": 0.05, "all methods": {"on_each_member's_sign": {"agree": 10, "disagree": 0}, "on_each_pair's_order": {"agree": 40, "disagree": 0, "too_close_to_tell": 5}}, "DD-RSH-CAM against HSE06": {"on_each_member's_sign": {"agree": 10, "disagree": 0}, "on_each_pair's_order": {"agree": 41, "disagree": 0, "too_close_to_tell": 4}, "mean_difference": 0.107, "mean_absolute_difference_as_percent_of_the_mean_size": 7.1, "mean_absolute_difference_in_changes_between_members_as_percent_of_their_mean_size": 16.8}, "r²SCAN against HSE06": {"on_each_member's_sign": {"agree": 8, "disagree": 0}, "on_each_pair's_order": {"agree": 24, "disagree": 0, "too_close_to_tell": 4}, "mean_difference": 0.0112, "mean_absolute_difference_as_percent_of_the_mean_size": 4.4, "mean_absolute_difference_in_changes_between_members_as_percent_of_their_mean_size": 11.7}, "r²SCAN+rVV10 against HSE06": {"on_each_member's_sign": {"agree": 2, "disagree": 0}, "on_each_pair's_order": {"agree": 1, "disagree": 0}, "mean_difference": 0.04, "mean_absolute_difference_as_percent_of_the_mean_size": 10.9, "mean_absolute_difference_in_changes_between_members_as_percent_of_their_mean_size": 138.5}}}, {"quantity": "formation energy from the elements at 0 K, with the Fermi level in mid-gap, in eV", "methods_and_checks": ["The guest comes from its element at 0 K, and any atom that it replaces returns to its own, so no compound limits their chemical potentials. The Fermi level is in the middle of HSE06's gap, and each method has its own lowest charge there. The elements have r²SCAN's structures and magnetic orders in each method, but for weak moments and moves worth under 0.05 eV, and any change that r²SCAN found in a larger supercell is added in each. Unless it's noted otherwise, the r²SCAN and rev-vdW-DF2 values are VASP's, shifted by our DFT code's difference from it on single points in r²SCAN. The HSE06 value comes from the same code and supercells as its levels, with no dispersion forces. The rev-vdW-DF2 value comes from single points in VASP on r²SCAN's structures and spins, at each charge within 0.5 eV of the lowest in r²SCAN. HSE06's and rev-vdW-DF2's formation energies haven't been checked against measurements."], "members": [{"member": "GaSb (F-43m)", "note": "The charge in mid-gap is 0 in r²SCAN+rVV10, 0 in HSE06, −1 in rev-vdW-DF2. HSE06's value rests on elemental Mo, and a hybrid is poorly suited to a metal with partly filled d bands.", "r²SCAN+rVV10": 3.03, "HSE06": 3.04, "rev-vdW-DF2": 3.24}, {"member": "GaAlSb2 (P-4m2)", "note": "The charge in mid-gap is +1 in r²SCAN+rVV10, 0 in HSE06, +1 in rev-vdW-DF2. HSE06's value rests on elemental Mo, and a hybrid is poorly suited to a metal with partly filled d bands.", "r²SCAN+rVV10": 3.02, "HSE06": 3.1, "rev-vdW-DF2": 3.26}, {"member": "GaAs (F-43m)", "note": "HSE06's value rests on elemental Mo, and a hybrid is poorly suited to a metal with partly filled d bands.", "r²SCAN": 2.59, "HSE06": 2.73, "rev-vdW-DF2": 2.88}, {"member": "Ga7AlAs8 (F-43m)", "note": "HSE06's value rests on elemental Mo, and a hybrid is poorly suited to a metal with partly filled d bands.", "r²SCAN": 2.58, "HSE06": 2.71, "rev-vdW-DF2": 2.84}, {"member": "Ga3AlAs4 (P-43m)", "note": "The charge in mid-gap is +1 in r²SCAN, +1 in HSE06, 0 in rev-vdW-DF2. HSE06's value rests on elemental Mo, and a hybrid is poorly suited to a metal with partly filled d bands.", "r²SCAN": 2.68, "HSE06": 2.79, "rev-vdW-DF2": 2.95}, {"member": "GaAlAs2 (P-4m2)", "note": "The charge in mid-gap is +1 in r²SCAN, +1 in HSE06, 0 in rev-vdW-DF2. HSE06's value rests on elemental Mo, and a hybrid is poorly suited to a metal with partly filled d bands.", "r²SCAN": 2.71, "HSE06": 2.84, "rev-vdW-DF2": 3.0}, {"member": "GaP (F-43m)", "note": "HSE06's value rests on elemental Mo, and a hybrid is poorly suited to a metal with partly filled d bands.", "r²SCAN": 2.32, "HSE06": 2.4, "rev-vdW-DF2": 2.44}, {"member": "Ga3AlP4 (P-43m)", "note": "HSE06's value rests on elemental Mo, and a hybrid is poorly suited to a metal with partly filled d bands.", "r²SCAN": 2.5, "HSE06": 2.55, "rev-vdW-DF2": 2.65}, {"member": "GaAl3P4 (P-43m)", "note": "HSE06's value rests on elemental Mo, and a hybrid is poorly suited to a metal with partly filled d bands.", "r²SCAN": 2.43, "HSE06": 2.56, "rev-vdW-DF2": 2.77}, {"member": "GaN (P6_3mc)", "r²SCAN": 1.84, "rev-vdW-DF2": 2.18}, {"member": "Ga2O3 (C2/m)", "note": "HSE06's value rests on elemental Mo, and a hybrid is poorly suited to a metal with partly filled d bands.", "r²SCAN": 0.46, "HSE06": 0.55, "rev-vdW-DF2": 0.45}, {"member": "GaAl7N8 (Cm)", "note": "HSE06's value rests on elemental Mo, and a hybrid is poorly suited to a metal with partly filled d bands.", "r²SCAN": 2.58, "HSE06": 2.58, "rev-vdW-DF2": 2.88}], "agreement": {"margin": 0.1, "all methods": {"on_each_member's_sign": {"agree": 12, "disagree": 0}, "on_each_pair's_order": {"agree": 50, "disagree": 0, "too_close_to_tell": 14}}, "HSE06 against rev-vdW-DF2": {"on_each_member's_sign": {"agree": 11, "disagree": 0}, "on_each_pair's_order": {"agree": 43, "disagree": 0, "too_close_to_tell": 12}, "mean_difference": -0.137, "mean_absolute_difference_as_percent_of_the_mean_size": 5.8, "mean_absolute_difference_in_changes_between_members_as_percent_of_their_mean_size": 16.3}, "r²SCAN against rev-vdW-DF2": {"on_each_member's_sign": {"agree": 10, "disagree": 0}, "on_each_pair's_order": {"agree": 33, "disagree": 0, "too_close_to_tell": 12}, "mean_difference": -0.235, "mean_absolute_difference_as_percent_of_the_mean_size": 9.5, "mean_absolute_difference_in_changes_between_members_as_percent_of_their_mean_size": 17.7}, "r²SCAN+rVV10 against rev-vdW-DF2": {"on_each_member's_sign": {"agree": 2, "disagree": 0}, "on_each_pair's_order": {"agree": 0, "disagree": 0, "too_close_to_tell": 1}, "mean_difference": -0.225, "mean_absolute_difference_as_percent_of_the_mean_size": 6.9, "mean_absolute_difference_in_changes_between_members_as_percent_of_their_mean_size": null}}}]}